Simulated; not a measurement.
{"formula": "FeCo3", "space_group": "I4/mmm", "property": "optical response and colour of a metal", "method": {"name": "r²SCAN", "program": "dft", "known_error": "In our tests on 21 metals, its reflectance near 633 nm missed the measured one by 4 percentage points in the median, but by 19 to 28 in copper, TiN and AuAl₂, and in an earlier test by 38 in VN."}, "notes": ["The spectrum is that of independent particles, without local fields or spin–orbit coupling. The free electrons' damping isn't calculated, but taken as 0.1 eV. The transitions between bands are smeared by 0.1 eV, and their lifetimes, which would smooth peaks and dips, are left out.", "A reflectance is a flat surface's at normal incidence, and the colour is that of its mirror reflection in daylight. They and ε are means over polarisations. The film is free-standing and has that mean ε, and the sunlight is AM1.5G. The sphere is far smaller than the wavelength, and a value for a range is a mean over photon energy. The dip is the lowest clear local minimum from 390 to 750 nm, and its place is only rough.", "These are the figures of the magnetic order that is given, and can change much with that order. The plasma energy and colour can be far off if the moments are false.", "The lowest plasmon is taken as the first energy at which ε₁ rises through zero with an ε₂ under 2, or under 5 if that zero is sharp. The strongest peak of energy loss can lie far higher. Over 8 eV ε₁ often grazes zero, so the plasmon can be many eV wide, and another zero could have counted. Its energy hasn't been tested against measurement.", "The remaining notes are on the crystal's structure and ground state.", "r²SCAN puts the magnetic metals Cr, Fe and Co too low in energy beside many of their compounds, so one that has been made can seem unstable, most of all where that element is among its competing phases.", "r²SCAN can give a metal moments that are too large, or that the real one lacks, and can choose the wrong order."], "caution": "The crystal's structure or ground state is in some doubt; see the notes after the results.", "values": {"unscreened_plasma_energy_of_free_electrons_eV": 7.18, "least_unscreened_plasma_energy_over_polarisations_eV": 6.91, "polarisation_of_plasmon_and_onset": "none, as they are those of the mean ε", "lowest_plasmon_eV": 12.1, "interband_onset_eV": null, "reflectance_percent": {"450 nm": 56, "550 nm": 64, "633 nm": 63, "650 nm": 63}, "permittivity_at_633_nm": {"ε1": -7.7, "ε2": 25}, "dip_in_reflectance": {"wavelength_nm": 420, "reflectance_percent": 53}, "interband_ε2": {"0.5 eV": 33, "0.75 eV": 28, "1 eV": 29, "1.25 eV": 25, "1.5 eV": 23, "2 eV": 24, "3 eV": 15, "5 eV": 4.8}, "plasmonic_quality_−ε1/ε2_at_633_nm": 0.31, "colour_CIELAB": {"L*": 84, "a*": -2, "b*": 7, "C*": 7}, "sunlight_absorbed_by_an_opaque_piece_percent": 32, "daylight_through_a_10_nm_film_percent": 20, "width_of_hyperbolic_range_eV": 0.0, "absorption_of_a_small_sphere_in_water_um2_per_um3": {"400 to 700 nm": 15, "700 to 1350 nm": 4.5}, "mean_interband_ε2_from_800_to_2500_nm": 27}, "structure": {"cell": {"a": 3.549, "c": 7.016}, "sites": [["Fe", "2a", 0, 0, 0], ["Co", "2b", 0, 0, 0.5], ["Co", "4d", 0, 0.5, 0.25]], "relaxed_in": "r²SCAN", "starting_structure": "a calculated one from the Alexandria database"}, "ground_state": {"method": "r²SCAN", "program": "dft", "energy_above_hull_meV_per_atom": 108, "magnetic_order": "ferromagnetic"}, "notes_on_the_results": {"notes": ["The free electrons' plasma energy is 7.18 eV (7.3 across c and 6.9 along c). With the transitions between bands, the lowest plasmon lies at 12.10 eV, where the mean ε₁ rises through zero and ε₂, with the free electrons' part, is 1.8.", "Up to 8 eV, the mean ε₂ of the transitions between bands has a local peak of 5.3 at 7.5 eV. It is already over 1 at 0.3 eV, the lowest energy that is looked at, so no onset is given. A clear window, in which it stays under 1 just above the plasmon, is looked for only where the plasmon lies under 5 eV.", "The absorption of a small sphere of it in water has no strong, clear peak between 0.5 and 5 eV, but rises to 102 μm² per μm³ by 5 eV. The sphere's plasmon needs ε₁ near −3.5 and a small ε₂.", "From 7.11 eV to 7.25 eV, ε₁ is negative for one polarisation and positive for another. But to count as hyperbolic it has to be larger in size than ε₂ in both, and no such range is 0.05 eV wide. Within that stretch it comes nearest at 7.16 eV, where ε is −0.49 + 4.2i across c and 0.10 + 4.2i along c.", "The remaining notes are on the crystal's structure and ground state.", "Another structure of this formula, one from the Materials Project in space group Pm-3m, lies 11 meV per atom below the crystal."]}, "run_times": {"this_property": ["r²SCAN single point with independent-particle optics (4 atoms, 4,800 k-points, 36 empty bands, spin-polarised): 17 min on 4 vCPUs (AMD EPYC)."]}}